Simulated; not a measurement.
{"formula": "Sr5Nb4O15", "space_group": "P-3c1", "property": "the electronic and static permittivities, Born charges and optical vibrations at Γ", "method": {"name": "the dielectric response, starting from the crystal as relaxed in r²SCAN+D3", "program": "our DFT code", "run_in": "r²SCAN+D3", "as_run": ["Our DFT code calculated the response to a field and the vibrations at Γ by perturbation theory in r²SCAN+D3, for the relaxed crystal."], "by_quantity": ["birefringence: r²SCAN+D3, of the electrons alone, at long wavelengths; in size", "refractive index: r²SCAN+D3, of the electrons alone, at long wavelengths"], "in_general": "Perturbation theory gives the electronic permittivity and, except in most magnets, the Born charges. Where it can't take the ground state's functional, another stands in. Harmonic vibrations give the ions' part. Against measurements, r²SCAN's electronic permittivity was typically 5% off (HSE06's 2%), at worst 31% high or 66% low, and the top frequency 3%. Across 120 crystals, r²SCAN's static permittivity was typically 4% off below 20, and 21% above. Our DFT code gives the electrons' response and force constants. A repeat uses VASP. Our own scripts take slopes where runs give only forces or Berry phases, impose symmetry and sum rules, find the modes, and apply Gonze and Lee's formulas."}, "notes": ["Our DFT code calculated the response to a field and the vibrations at Γ by perturbation theory in r²SCAN+D3, for the relaxed crystal."], "structure": {"cell": {"a": 5.656, "c": 22.835}, "sites": [["Sr", "2a", 0, 0, 0.25], ["Sr", "4d", "1/3", "2/3", 0.0302], ["Sr", "4d", "1/3", "2/3", 0.3585], ["Nb", "4c", 0, 0, 0.0902], ["Nb", "4d", "1/3", "2/3", 0.1971], ["O", "6f", 0.4566, 0, 0.25], ["O", "12g", 0.1038, 0.3334, 0.4448], ["O", "12g", 0.1196, 0.3317, 0.6537]], "relaxed_in": "r²SCAN+D3", "starting_structure": "a measured one from the Crystallography Open Database"}, "values": {"electronic_permittivity": 4.5, "static_permittivity": 55.0, "refractive_index": 2.122, "birefringence": 0.139, "lowest_optical_vibration_at_Γ_in_cm⁻¹": 42, "highest_vibration_at_Γ_without_the_longitudinal_shift_in_cm⁻¹": 857, "highest_vibration_at_Γ_with_the_longitudinal_shift_in_cm⁻¹": 858}, "notes_on_the_results": {"notes": ["Electronic permittivity ε∞, with the ions held: 4.70 in the plane of a and b and 4.11 along c, with a mean of 4.50. Well below the gap and above the vibrations, the mean gives a refractive index of 2.122, and the birefringence is 0.139, with the lower index for a field along c.", "Born charges in e, as means over directions, with their range over an element's sites: Sr +2.38 to +2.93, Nb +5.91 to +7.27, O −2.94 to −2.37.", "Static permittivity, with the ions free and the cell held: 72.0 in the plane of a and b and 20.8 along c, with a mean of 55.0. Of the 50.5 that the ions add to the mean, 16.9 comes from the vibration at 70 cm⁻¹ (kinetic energy 63% O, 27% Sr and 10% Nb), 8.61 from that at 139 cm⁻¹ (59% Sr and 40% O) and 5.67 from that at 224 cm⁻¹ (53% Nb and 38% O). The lowest vibration that adds 0.1 or more is at 52 cm⁻¹ (43% Sr, 33% O and 23% Nb), and adds 4.00. The polar vibrations' mean frequency, weighted by what each adds and taken over inverse squares, is 89 cm⁻¹.", "Optical vibrations at Γ, without the longitudinal shift, run from 42 to 857 cm⁻¹, and number 141. The lowest one's kinetic energy is 35% Nb, 33% Sr and 32% O, and the highest one's 99% O. With the field that a long polar wave brings, the highest frequency in any direction is 858 cm⁻¹."]}, "run_times": {"this_calculation": ["Our DFT code, r²SCAN+D3 DFPT Γ-point phonons, permittivity and Born charges with their ground state (48 atoms, 16 k-points, further k-points of its own for the field's response): 3.0 min on 16 vCPUs (AMD EPYC).", "Our DFT code, r²SCAN+D3 DFPT Γ-point phonons with their ground state (48 atoms, 98 k-points): 5.2 min on 16 vCPUs (AMD EPYC).", "Together these used 2.2 vCPU-hours."]}}